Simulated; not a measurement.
{"material": "amorphous Hf₀.₈Nb₀.₂O₁.₈N₀.₂ on 4H-SiC", "family": "amorphous insulators on GaN and silicon carbide", "design": {"channel": "4H-SiC", "host": "Hf", "guest": "Nb", "share": 0.2, "nitrogen": 0.1}, "what": "one cell of amorphous Hf₀.₈Nb₀.₂O₁.₈N₀.₂", "formula": "Hf28Nb7N7O63", "method": "Quenched from the melt with the learned potential PET-MAD, which also gave the vibrations, and relaxed with its cell in r²SCAN (our DFT code). The gap with vibrations is from one snapshot, so its difference from the gap at rest is noisy. A gap is at Γ. It passes over one filled level for every 20 anions, and up to as many empty ones that are spread over fewer than ten atoms. The optical permittivity is from r²SCAN in VASP.", "check_against_measurements": {"summary": "Barriers for holes were compared with 18 photoemission values from three groups, mostly of simple oxides on GaN. A change of insulator within one group's values was 0.63 eV off, against 1.03 eV for predicting no change, but among the metal oxides alone it was hardly better than predicting no change. Barriers for electrons failed the same check (1.6 eV off, no better than no change), and oxynitrides, the interface's own dipole and the other properties are unchecked.", "properties": {"barrier for holes": {"bar": "missed, with an error in a change of 0.63 eV, where 0.5 was allowed and predicting no change gives 1.03", "least_change_taken_as_resolved": "0.65 eV"}}, "failed": {"barrier for electrons": "an error in a change of 1.63 eV, against a bar of 0.50 and 1.60 for predicting no change"}}, "known_limit": "Against 12 measured cases on GaN and SiC, ten of this method's conduction edges were within about 0.8 eV, as often high as low. MgO's was about 3 eV too low, and that of an oxide of Al and Ti 1.5 eV too high. So a change in the barrier for electrons between insulators was no better than predicting none.", "caveats": ["By our own rule, a cell is partly crystallised if its cations' strongest Bragg peak is over half a perfect crystal's. Glassy ones have 0.15 to 0.4 of it, and some lie between.", "The hybrid's gaps of these glasses can miss those of real films by about 2 eV either way. Silica's is 9.9 eV against a measured 8.9 (Afanas'ev and Stesmans, 2000), and MgO's barriers on GaN are 2.3 eV for holes and 0.1 for electrons, against a measured 1.2 and 2.8 (Supardan and colleagues, 2019)."], "quench_ps": 14.1, "partly_crystallised": false, "density_g_cm3": 8.327, "optical_permittivity_zz": 4.712, "gap_ev": {"r2scan": 3.595, "hse06": 4.59, "dielectric_dependent_pbe0": 5.024, "dielectric_dependent_pbe0_with_vibrations": 4.509}, "cations": {"Hf": {"anions_around": 6.607, "median_bond_angstrom": 2.119}, "Nb": {"anions_around": 6.0, "median_bond_angstrom": 2.027}}, "largest_force_left_ev_angstrom": 0.033, "structure_from_learned_potential": {"lattice_angstrom": [[11.147, 0.0, 0.0], [0.0, 11.147, 0.0], [0.0, 0.0, 11.147]], "sites_fractional": [["Hf", 0.1138, 0.7367, 0.9198], ["O", 0.7903, 0.2783, 0.6687], ["Hf", 0.5398, 0.4511, 0.3264], ["Nb", 0.3217, 0.9902, 0.3189], ["Hf", 0.7528, 0.6489, 0.139], ["O", 0.4722, 0.0398, 0.2786], ["O", 0.1827, 0.3214, 0.3727], ["Hf", 0.3799, 0.8292, 0.8204], ["Nb", 0.2234, 0.4986, 0.4424], ["O", 0.1908, 0.3849, 0.1346], ["Hf", 0.1752, 0.2273, 0.5312], ["O", 0.6169, 0.4437, 0.7779], ["N", 0.531, 0.9162, 0.7509], ["O", 0.6942, 0.0286, 0.6064], ["O", 0.392, 0.8265, 0.2644], ["O", 0.9864, 0.4035, 0.7528], ["O", 0.5179, 0.1903, 0.7823], ["Hf", 0.8481, 0.113, 0.6192], ["O", 0.1323, 0.5564, 0.3], ["N", 0.2611, 0.6827, 0.4312], ["O", 0.2575, 0.0885, 0.6303], ["Hf", 0.3338, 0.3876, 0.0273], ["O", 0.6942, 0.9544, 0.2292], ["Hf", 0.1059, 0.9934, 0.7084], ["Hf", 0.1304, 0.2167, 0.2293], ["O", 0.1575, 0.1207, 0.8319], ["Nb", 0.8922, 0.4891, 0.8853], ["O", 0.3443, 0.9291, 0.4689], ["O", 0.7255, 0.0986, 0.8589], ["O", 0.2638, 0.3151, 0.669], ["O", 0.162, 0.8918, 0.2788], ["O", 0.4285, 0.8558, 0.0083], ["O", 0.0893, 0.1877, 0.0438], ["O", 0.3359, 0.6144, 0.1536], ["Hf", 0.5443, 0.9096, 0.1482], ["N", 0.8923, 0.5901, 0.536], ["O", 0.4699, 0.5053, 0.9926], ["Hf", 0.2014, 0.7394, 0.6161], ["Hf", 0.4317, 0.7605, 0.4585], ["O", 0.5265, 0.6944, 0.8633], ["O", 0.2638, 0.1031, 0.1722], ["O", 0.7584, 0.8151, 0.7625], ["Hf", 0.0374, 0.9773, 0.4161], ["Hf", 0.8242, 0.9149, 0.9088], ["O", 0.5275, 0.0839, 0.0705], ["Hf", 0.5552, 0.0324, 0.8916], ["O", 0.5796, 0.721, 0.1251], ["N", 0.0265, 0.5549, 0.9604], ["Hf", 0.1575, 0.4624, 0.7362], ["O", 0.7485, 0.7191, 0.3137], ["O", 0.971, 0.3275, 0.1826], ["O", 0.2513, 0.5513, 0.6078], ["O", 0.9089, 0.0233, 0.0277], ["Nb", 0.4425, 0.6627, 0.0292], ["Hf", 0.7215, 0.6357, 0.472], ["O", 0.9238, 0.0175, 0.7506], ["O", 0.0321, 0.1292, 0.5726], ["N", 0.0652, 0.8614, 0.5651], ["O", 0.8604, 0.7986, 0.0698], ["O", 0.8828, 0.532, 0.2045], ["Hf", 0.0515, 0.5075, 0.1442], ["O", 0.7031, 0.4605, 0.4306], ["O", 0.6252, 0.2867, 0.3121], ["O", 0.3336, 0.2261, 0.9557], ["Hf", 0.8013, 0.3702, 0.2842], ["Hf", 0.7654, 0.8965, 0.3752], ["N", 0.8311, 0.5859, 0.7598], ["O", 0.5335, 0.6201, 0.4035], ["O", 0.2955, 0.6908, 0.9244], ["O", 0.3727, 0.4429, 0.4103], ["O", 0.5951, 0.8506, 0.4682], ["Hf", 0.6774, 0.2746, 0.8227], ["O", 0.659, 0.9122, 0.9844], ["Hf", 0.2254, 0.7183, 0.2531], ["Hf", 0.9962, 0.9007, 0.1457], ["O", 0.1874, 0.098, 0.3922], ["Hf", 0.9153, 0.7301, 0.6654], ["N", 0.2028, 0.851, 0.7748], ["Hf", 0.3311, 0.1809, 0.772], ["O", 0.1333, 0.9095, 0.0165], ["O", 0.7637, 0.2284, 0.1597], ["O", 0.8661, 0.0347, 0.4503], ["Hf", 0.9089, 0.202, 0.0527], ["O", 0.3839, 0.7572, 0.6377], ["O", 0.4531, 0.3413, 0.1783], ["Nb", 0.581, 0.2313, 0.1436], ["O", 0.0092, 0.0755, 0.2375], ["O", 0.6602, 0.4957, 0.2011], ["O", 0.0904, 0.4045, 0.5525], ["O", 0.6074, 0.2938, 0.994], ["O", 0.9367, 0.8617, 0.3144], ["O", 0.3623, 0.0191, 0.8711], ["O", 0.8038, 0.8069, 0.5406], ["Hf", 0.9042, 0.4175, 0.5757], ["O", 0.7447, 0.5729, 0.9677], ["O", 0.8924, 0.3177, 0.4273], ["Hf", 0.2212, 0.0701, 0.9954], ["O", 0.9649, 0.8064, 0.8455], ["O", 0.0909, 0.709, 0.1227], ["O", 0.8417, 0.3192, 0.9279], ["Nb", 0.6451, 0.8724, 0.6406], ["O", 0.0886, 0.644, 0.7309], ["O", 0.2498, 0.4434, 0.8815], ["Nb", 0.6563, 0.6018, 0.7951], ["O", 0.6287, 0.6678, 0.6352]]}, "structure_after_r2scan": {"lattice_angstrom": [[11.351, 0.102, 0.004], [0.102, 10.906, 0.262], [0.004, 0.262, 10.887]], "sites_fractional": [["Hf", 0.1201, 0.7352, 0.9102], ["O", 0.7891, 0.2853, 0.6832], ["Hf", 0.5411, 0.4412, 0.3291], ["Nb", 0.3252, 0.0076, 0.3221], ["Hf", 0.7599, 0.6449, 0.1317], ["O", 0.4506, 0.1017, 0.3301], ["O", 0.1836, 0.3246, 0.3763], ["Hf", 0.3872, 0.8336, 0.8134], ["Nb", 0.2301, 0.4973, 0.4492], ["O", 0.1932, 0.3852, 0.138], ["Hf", 0.1741, 0.2251, 0.5373], ["O", 0.6208, 0.4436, 0.7871], ["N", 0.5421, 0.9314, 0.7559], ["O", 0.7021, 0.0347, 0.5714], ["O", 0.4019, 0.8455, 0.2652], ["O", 0.9953, 0.3886, 0.7671], ["O", 0.5218, 0.197, 0.7854], ["Hf", 0.8466, 0.1383, 0.5887], ["O", 0.1381, 0.5633, 0.3015], ["N", 0.2707, 0.6793, 0.4268], ["O", 0.3141, 0.124, 0.584], ["Hf", 0.3394, 0.3752, 0.033], ["O", 0.6557, 0.0109, 0.248], ["Hf", 0.0693, 0.9735, 0.7222], ["Hf", 0.1329, 0.222, 0.228], ["O", 0.1631, 0.1067, 0.7991], ["Nb", 0.8957, 0.4778, 0.8869], ["O", 0.3127, 0.9126, 0.4691], ["O", 0.7169, 0.0844, 0.8542], ["O", 0.249, 0.3157, 0.6853], ["O", 0.1488, 0.8855, 0.2738], ["O", 0.4487, 0.8456, 0.0046], ["O", 0.0844, 0.2018, 0.0274], ["O", 0.3507, 0.6118, 0.1621], ["Hf", 0.5602, 0.8776, 0.1551], ["N", 0.8899, 0.6004, 0.5135], ["O", 0.4748, 0.4878, 0.9913], ["Hf", 0.2061, 0.7448, 0.6096], ["Hf", 0.4354, 0.7598, 0.4595], ["O", 0.5274, 0.6859, 0.8515], ["O", 0.258, 0.1019, 0.1661], ["O", 0.7599, 0.8039, 0.7616], ["Hf", 0.0376, 0.9725, 0.4067], ["Hf", 0.8159, 0.9247, 0.8953], ["O", 0.4887, 0.049, 0.1043], ["Hf", 0.5456, 0.0418, 0.9222], ["O", 0.5837, 0.6943, 0.1142], ["N", 0.0211, 0.5523, 0.9624], ["Hf", 0.1591, 0.4615, 0.7501], ["O", 0.7186, 0.7587, 0.2863], ["O", 0.9724, 0.3298, 0.197], ["O", 0.254, 0.5532, 0.6165], ["O", 0.9084, 0.0187, 0.0193], ["Nb", 0.4458, 0.6496, 0.0222], ["Hf", 0.7144, 0.649, 0.4535], ["O", 0.8949, 0.0276, 0.7365], ["O", 0.038, 0.1129, 0.5747], ["N", 0.0522, 0.8535, 0.5647], ["O", 0.8666, 0.787, 0.0609], ["O", 0.8852, 0.5386, 0.2206], ["Hf", 0.0506, 0.5086, 0.1519], ["O", 0.7032, 0.4653, 0.4362], ["O", 0.6299, 0.2761, 0.3417], ["O", 0.3281, 0.2271, 0.9417], ["Hf", 0.7992, 0.3658, 0.2997], ["Hf", 0.7595, 0.9286, 0.3761], ["N", 0.8375, 0.5643, 0.7415], ["O", 0.5341, 0.621, 0.3927], ["O", 0.2996, 0.699, 0.9298], ["O", 0.3784, 0.4359, 0.4215], ["O", 0.5861, 0.8605, 0.4654], ["Hf", 0.6815, 0.2672, 0.834], ["O", 0.6662, 0.9152, 0.005], ["Hf", 0.2323, 0.7209, 0.2474], ["Hf", 0.9981, 0.888, 0.1365], ["O", 0.1755, 0.0986, 0.3848], ["Hf", 0.9146, 0.7266, 0.645], ["N", 0.21, 0.8487, 0.7641], ["Hf", 0.3498, 0.1728, 0.7496], ["O", 0.1344, 0.9141, 0.0039], ["O", 0.7657, 0.2228, 0.1844], ["O", 0.8755, 0.0547, 0.4253], ["Hf", 0.9109, 0.1895, 0.0771], ["O", 0.3928, 0.7551, 0.6392], ["O", 0.4661, 0.322, 0.1869], ["Nb", 0.5824, 0.1855, 0.1878], ["O", 0.0064, 0.083, 0.2197], ["O", 0.6711, 0.4846, 0.205], ["O", 0.0868, 0.4164, 0.554], ["O", 0.6068, 0.2154, 0.0133], ["O", 0.9204, 0.872, 0.3042], ["O", 0.3634, 0.0174, 0.8691], ["O", 0.7973, 0.8147, 0.5262], ["Hf", 0.906, 0.431, 0.5925], ["O", 0.7506, 0.5775, 0.9583], ["O", 0.8816, 0.3018, 0.4616], ["Hf", 0.2115, 0.0812, 0.9804], ["O", 0.9796, 0.835, 0.8321], ["O", 0.0959, 0.7073, 0.1147], ["O", 0.8316, 0.3157, 0.9463], ["Nb", 0.6438, 0.8828, 0.6386], ["O", 0.086, 0.646, 0.7289], ["O", 0.2516, 0.4627, 0.8981], ["Nb", 0.6631, 0.6023, 0.7903], ["O", 0.634, 0.6717, 0.6234]]}, "run_times": ["r²SCAN and HSE06 on the channel's crystal in our DFT code (8 atoms): 8 s on 16 vCPUs (Intel Xeon).", "melt, quench and vibrations of the glass with PET-MAD, 6 runs (105 atoms): 1,844 to 2,011 s each on 4 vCPUs (AMD EPYC).", "r²SCAN relaxation of the glass in our DFT code, 6 runs (105 atoms): 207 to 831 s each on 16 vCPUs (AMD EPYC, Intel Xeon).", "levels of the glass in our DFT code, once with HSE06 and twice with dielectric-dependent PBE0, 6 runs (105 atoms): 515 to 968 s each on 16 vCPUs (AMD EPYC, Intel Xeon).", "melt and quench of the insulator on the channel with PET-MAD, 10 runs (269 atoms): 664 to 19,338 s each on 16 vCPUs (AMD EPYC, Intel Xeon).", "r²SCAN relaxation of the stack in our DFT code, 10 runs (365 atoms): 257 to 823 s each on 16 vCPUs (AMD EPYC, Intel Xeon)."]}